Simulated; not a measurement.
{"formula": "RbTl(SeO4)2", "space_group": "R-3", "property": "electric field gradients and quadrupole couplings", "method": {"name": "r²SCAN", "program": "dft", "known_error": "In our tests on 74 crystals, 83 quadrupole couplings of various elements lay typically 10% from the measured ones, and within 25% four times in five, though small ones can be far off."}, "notes": ["The gradients are for atoms at rest. Vzz is the tensor's principal value of largest size. A coupling is the size of eQVzz/h, for the isotope's tabulated quadrupole moment Q (Stone, IAEA, INDC(NDS)-0833, 2021). A site's number counts its element's sites in the structure's order.", "Spin–orbit coupling is left out, which can move the gradients at and beside Tl. In our tests it moved some heavy elements' by next to nothing, and Bi's in Bi₂Se₃ by over half.", "We haven't compared a gradient at Tl with measurement, so the known error doesn't cover it.", "The remaining notes are on the crystal's structure and ground state.", "The gap in r²SCAN is typically 20 to 30% too narrow, by our tests."], "values": {"sites": {"Rb": {"Vzz_1e21_V_per_m2": 4.34, "asymmetry": 0.0, "Vzz_axis": "along c", "isotope": "87Rb", "quadrupole_coupling_size_MHz": 14.0, "highest_NQR_line_MHz": 7.0}, "Tl": {"Vzz_1e21_V_per_m2": -4.77, "asymmetry": 0.0}, "Se": {"Vzz_1e21_V_per_m2": -6.09, "asymmetry": 0.0}, "O1": {"Vzz_1e21_V_per_m2": 17.9, "asymmetry": 0.0, "isotope": "17O", "quadrupole_coupling_size_MHz": 11.1, "highest_NQR_line_MHz": 3.32}, "O2": {"Vzz_1e21_V_per_m2": 17.2, "asymmetry": 0.4, "isotope": "17O", "quadrupole_coupling_size_MHz": 10.6, "highest_NQR_line_MHz": 3.09}}}, "structure": {"cell": {"a": 5.138, "c": 25.677}, "sites": [["Rb", "3a", 0, 0, 0], ["Tl", "3b", 0, 0, 0.5], ["Se", "6c", 0, 0, 0.2408], ["O", "6c", 0, 0, 0.3038], ["O", "18f", -0.0027, 0.3038, 0.2193]], "relaxed_in": "r²SCAN", "starting_structure": "a calculated one from the Alexandria database"}, "ground_state": {"method": "r²SCAN", "program": "dft", "energy_above_hull_meV_per_atom": 0, "magnetic_order": "none"}, "run_times": {"this_property": ["r²SCAN single point with electric field gradients (12 atoms, 242 k-points): 31 s on 4 vCPUs (Intel Xeon)."]}}